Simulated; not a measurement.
{"formula": "HfO2", "space_group": "P4_2/mnm", "property": "point defect", "of": {"defect": "Al on Hf's site"}, "method": {"name": "r²SCAN supercell at one k-point, searched from several starting structures in PBEsol, relaxed in VASP, given its energies by single points in our DFT code, corrected for its size, and set against HSE06's band edges", "program": "VASP 6.6.1 for the supercells' structures, with our DFT code for their energies, our DFT code for the band edges and the permittivity, and pydefect 0.10.1 for the correction", "known_error": "Twenty-four acceptors' levels were 0.26 eV from measured ones on average, and mostly too deep, and localised holes were up to 0.8 eV too deep; formation energies were 0.5 eV off for Schottky and Frenkel pairs, nearly all in halides, and a like calculation of neutral oxygen vacancies was 0.8 eV off. All those tests but the oxygen vacancies' had VASP's energies for the supercells, and not our DFT code's. The cells weren't relaxed again in our DFT code, which would usually change the energies only slightly. A capture's relaxation and emission peak are more sensitive to that."}, "notes": ["Charges from +3 to −1 were calculated, in a supercell of 72 atoms whose images lie 9.7 Å apart. There, at one mean-value k-point, away from Γ, VASP relaxed 15 defect structures with PBEsol, and then, with r²SCAN, the best at each charge that the defect held. A relaxation stops, often at its first step in the second functional, once it is predicted to gain under 4 meV more in the first or 8 meV in the second, and that gain is counted. One that runs out of steps may have up to 50 meV left. The size correction (after Kumagai and Oba) uses a static permittivity of 25 to 29 by axis.", "This Al has no valence electron left to give once the defect's charge is −1, so at +1 the further holes are on the host's atoms. Only the nearest neighbours are listed, so longer bonds may be left out. HSE06 often makes so wide a gap too narrow, by a few tenths of an eV or, in the widest, by over 2 eV, so levels may lie further from one edge or both than is given, and one just inside the true gap may be missed. The edges' error also passes into the formation energies of charged states, and of those with a shallow or localised carrier.", "The remaining notes are on the crystal's structure and ground state.", "The gap in r²SCAN is typically 20 to 30% too narrow, by our tests."], "caution": "Some of these results are doubtful; see the notes after them.", "values": {"host_band_gap_eV": 5.63, "stable_charges": null, "transition_levels": [{"charges": "+1/0", "above_valence_band_eV": null, "below_conduction_band_eV": null}, {"charges": "0/-1", "above_valence_band_eV": null, "below_conduction_band_eV": null}], "formation_energy_with_fermi_level_at_valence_band_top_eV": {"+1": null, "0": 2.36, "-1": 3.31}, "formation_energy_with_fermi_level_in_mid_gap_eV": 0.5, "growth_for_these_energies": {"favours_the_defect": "most", "chemical_potentials_from_elements_at_0_K_eV": {"Al": -6.62, "Hf": -9.08}, "in_equilibrium_with": ["O₂ gas at 1000 K and 1 bar", "solid Al₂O₃ from the Materials Project"]}, "unpaired_electrons": {"+1": null, "0": 1, "-1": 0}, "capture_of_a_carrier": {"charge_before": 0, "captures": "electron", "zero_phonon_line_eV": 4.68, "relaxation_energy_eV": 1.4, "mean_phonon_energy_meV": 51, "huang_rhys_factor": 27.6, "classical_barrier_to_nonradiative_capture_eV": 1.91, "emission_peak_if_radiative_eV": 3.28, "emission_width_at_300_K_eV": 0.72}}, "structure": {"cell": {"a": 4.838, "c": 3.22}, "sites": [["Hf", "2a", 0, 0, 0], ["O", "4f", 0.3051, 0.3051, 0]], "relaxed_in": "r²SCAN", "starting_structure": "a calculated one from the Materials Project"}, "ground_state": {"method": "r²SCAN", "program": "our DFT code", "energy_above_hull_meV_per_atom": 41, "magnetic_order": "none"}, "notes_on_the_results": {"notes": ["Aligned by the mean electrostatic potential, HSE06's valence-band top lies 0.69 eV below r²SCAN's, and its conduction-band bottom 0.47 eV above r²SCAN's, whose gap is 4.47 eV with the supercell's settings. These values leave out spin–orbit coupling, which hardly changes the ground state's gap. Unless it is said below, a deep level stays put while those edges move, so its depth changes by that edge's shift.", "The formation energies and levels are from single points in our DFT code with r²SCAN, at the same k-point, on the structures that VASP relaxed: the perfect cell's and the defect's at charges of +2, +1, 0 and −1, and also as the trapped hole distorts it. The elements' energies are our DFT code's too, as the chemical potentials are. The structures, the spins, the orbitals that decide which states count and the relaxation that follows a capture are VASP's. So are r²SCAN's own gap and band edges above, and the energy by which the perfect crystal traps a carrier, which therefore compares only roughly with the energies here.", "The level (+1/0) isn't settled, since if the localised hole comes out too deep, it comes out too near the valence band. At the level (0/−1) the hole is localised on a single O (one with 1 Al and 2 Hf neighbours). Its energy is taken from the orbital that it empties, in the distorted cell with that orbital filled, since r²SCAN would spread it out, and moves with the valence-band top from r²SCAN to HSE06.", "At a charge of −1, it has 6 O at 2.00 to 2.03 Å, where Hf had 6 O at 2.09 Å. At a charge of +1, it has 6 O at 1.84 to 2.04 Å, where Hf had 6 O at 2.09 Å, and lies 0.3 Å off the site, and one O atom has moved 1.0 Å off its site, and two O have formed a bond of 1.53 Å. At a charge of 0 the defect has the localised hole. 80% of its orbital is on one O. The O's bond to Al, of 2.03 Å, lengthens by 0.01 Å, and its 2 bonds to Hf, of 2.08 Å, lengthen by 0.22 Å.", "At a charge of 0 the defect can capture an electron from the conduction-band bottom, which frees 4.68 eV. The atoms then move, by 3.5 amu^½ Å in mass-weighted distance, and give 1.40 eV to phonons, so the emission peaks at 3.28 eV. Of that relaxation, 0.40 eV is the correction for the cell's size, mostly for the ions' polarisation beyond it. The motion and its forces are only those within the cell. By the forces that set off that motion, the phonons' mean energy is 51 meV, and so the Huang–Rhys factor is 28. That makes the band 0.63 eV wide at half its height in the cold, and 0.72 eV at 300 K. The two states' parabolas cross 1.9 eV up, which is the classical barrier to capture without light. Any error in HSE06's gap passes into these energies. Stiff modes rule the phonons' mean energy, so the Huang–Rhys factor is a lower bound. The electron is taken from its band's edge, though by this method it first traps itself in this crystal, by 0.15 eV, which would lower the zero-phonon line by as much. In our tests in GaN, this method's emission peaks were 0.15 to 0.9 eV too low.", "By this method a hole also traps itself in the perfect crystal, by 0.31 eV, so no more than the rest of its depth binds it to the defect.", "O₂ is taken as no richer than at 1000 K and 1 bar, and all else is at 0 K. With the Fermi level less than 2.32 eV below the conduction-band bottom its energy is below zero, so it would form until it had pushed the Fermi level back.", "With two or more holes, this defect may have a lower structure than the search found, since two O atoms can then bond, and not every pair was tried. So the values that this is likeliest to change aren't given, and the others are for the structures that were found.", "The remaining notes are on the crystal's structure and ground state.", "The crystal lies 41 meV per atom above another structure of this formula, a measured one (COD 1528988) in space group P2_1/c."]}, "run_times": {"this_property": ["Our DFT code, r²SCAN single point (6 atoms, 175 k-points): 6 s on 4 vCPUs (Intel Xeon).", "Our DFT code, HSE06 single point with band energies (6 atoms, 64 k-points, bands at 1 k-point): 12 s on 16 vCPUs (Intel Xeon).", "Our DFT code, r²SCAN single point with band energies (6 atoms, 250 k-points, bands at 4 k-points): 4 s on 4 vCPUs (Intel Xeon).", "Our DFT code, r²SCAN DFPT Γ-point phonons, permittivity and Born charges with their ground state (6 atoms, 175 k-points, further k-points of its own for the field's response): 26 s on 4 vCPUs (Intel Xeon).", "pydefect, finite-size charge corrections, 21 runs: 2 to 3 s each on 4 vCPUs (AMD EPYC), summing to 48 s.", "Our DFT code, r²SCAN single point, 6 runs (72 atoms, 1 k-point): from 27 s (charged cell) to 63 s (spin-polarised, charged cell) on 4 vCPUs (Intel Xeon), summing to 4.8 min.", "Our DFT code, r²SCAN single point with band energies (6 atoms, 250 k-points, bands at 22 k-points): 21 s on 4 vCPUs (Intel Xeon).", "Its runs, timed or not, include those on the perfect crystal, and any on an element, but not those behind its hull of competing phases."]}}